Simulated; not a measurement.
{"formula": "Ra2ScO3Cl", "space_group": "P4/nmm", "property": "refractive index and optical absorption", "method": {"name": "r²SCAN by independent particles, moved to HSE06's gap, without excitons, local fields, phonons or spin–orbit coupling", "program": "dft", "known_error": "In our tests on 54 crystals with direct gaps over 1.2 eV, it missed the refractive index measured below the gap by 3% on average, while Abbe numbers were about a quarter too high, and absorption near the edge was often only half the measured."}, "notes": ["The remaining notes are on the crystal's structure and ground state.", "Nearly all the compounds of Ra from which the hull is built are copies of like elements' compounds, so a missing competing phase is likelier than usual.", "The gap in r²SCAN is typically 20 to 30% too narrow, by our tests."], "caution": "Some of these results are doubtful; see the notes after them.", "structure": {"origin_choice": 2, "cell": {"a": 4.265, "c": 15.391}, "sites": [["Ra", "2c", 0.25, 0.25, 0.0963], ["Ra", "2c", 0.25, 0.25, 0.3494], ["Sc", "2c", 0.25, 0.25, 0.7883], ["O", "2c", 0.25, 0.25, 0.9154], ["O", "4f", 0.75, 0.25, 0.2317], ["Cl", "2c", 0.25, 0.25, 0.5764]], "relaxed_in": "r²SCAN", "starting_structure": "a guess, made by putting other elements into another crystal's structure, with its cell estimated from like compounds, by learned potentials and a fit to DFT's volumes"}, "values": {"refractive_index_at_long_wavelengths": 1.92, "electronic_permittivity": 3.69, "refractive_index_at_589_nm": 1.95, "refractive_index_at_589_nm_by_polarisation": {"across c": 1.94, "along c": 1.97}, "birefringence_at_long_wavelengths": 0.023, "birefringence_at_589_nm": 0.024, "abbe_number": 41, "onset_of_direct_absorption_at_1_per_μm_eV": 5.67, "onset_above_band_gap_eV": 0.66, "onset_of_direct_absorption_at_10_per_μm_eV": 5.99, "direct_absorption_at_589_nm_per_μm": 0, "efficiency_of_an_ideal_solar_cell_0.5_μm_thick_by_direct_absorption_percent": 0.0}, "ground_state": {"method": "r²SCAN", "program": "dft", "energy_above_hull_meV_per_atom": 0, "magnetic_order": "none"}, "notes_on_the_results": {"notes": ["Every transition is moved up by 0.98 eV, which makes the least direct gap 5.25 eV, as in HSE06. The band gap in HSE06 is 5.01 eV, and without phonons nothing is absorbed between the two.", "The transition across r²SCAN's least direct gap, at Γ, is forbidden or nearly so: its Kane energy 2|p|²/m is under 0.01 eV. The first transition at that point whose mean Kane energy is 1 eV or more lies 0.44 eV higher.", "Direct absorption that is under 1 per μm, but can still matter in a thick piece, begins at the least direct gap of 5.25 eV.", "Some polarisation reaches 1 per μm at 5.66 eV, and at 6.18 eV all of them do, a spread of 0.52 eV. By axis, it is first reached at 5.66 eV across c and 6.18 eV along c.", "Up to 12 eV, the mean ε₂, smoothed by 0.1 eV, has peaks of 4.2 at 7.7 eV and 5.6 at 9.8 eV.", "Spin–orbit coupling, which is left out, narrows the least direct gap by 0.08 eV, and may move the onsets by as much.", "The onsets share the error of HSE06's gap. In our tests on crystals other than halides to which it gave 4 to 6 eV, HSE06 missed 14 measured band gaps by 0.4 eV on average, nearly always too narrow, and 28 edges of absorption by as much, either way."]}, "run_times": {"this_property": ["HSE06 single point with band energies (14 atoms, 18 k-points, bands at 2 k-points): 7 s on 16 vCPUs (AMD EPYC).", "r²SCAN single point with independent-particle optics, 2 runs (14 atoms, 64 k-points): 28 s (1 k-point for the optics, 59 empty bands) and 7.4 min (85 empty bands, k·p interpolation between the k-points) on 4 vCPUs (Intel Xeon).", "Together these used 33 vCPU-minutes."]}}